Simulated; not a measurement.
{"formula": "Ca2BeSi2O7", "space_group": "P-42_1m", "property": "surface energy and band edges", "of": {"face": "(1 1 0)", "terminations": ["Ca, with 2 O at 0.41 Å beneath it as cut", "SiO, with 2 O at 0.70 Å beneath it as cut"]}, "method": {"name": "r²SCAN on a slab, with HSE06 for the band edges that are marked so", "program": "dft", "known_error": "In our tests on ten faces, ionisation energies were on average 0.4 eV off in HSE06 and 0.8 in r²SCAN, and up to 1.1 and 1.7 too low (MgO), and seven faces' affinities 0.3 and 0.4 eV off on average, and up to 0.9 and 1.2; the surface energy is untested."}, "notes": ["The band edges are the crystal's own, and leave out the face's states in the gap, which either side may hold.", "The cut isn't flat, but goes round some atoms.", "The cut breaks 13.4 Ca–O (2.35 to 2.79 Å), 3.8 Be–O (1.65 Å) and 1.9 Si–O (1.67 Å) bonds per nm², for the two new faces together.", "The slab's two sides differ, so its energy and stress are their means, and any pair of numbers is in the order of the terminations.", "The slab is bare and stoichiometric. A learned potential (PET-OMat) chose its cut and starting positions, from which r²SCAN relaxed it, with its middle held. A reconstruction may have been missed.", "The remaining notes are on the crystal's structure and ground state.", "The gap in r²SCAN is typically 20 to 30% too narrow, by our tests."], "caution": "Some of these results are doubtful; see the notes after them.", "structure": {"cell": {"a": 7.411, "c": 4.984}, "sites": [["Ca", "4e", 0.164, 0.664, 0.4872], ["Be", "2a", 0, 0, 0], ["Si", "4e", 0.3526, 0.8526, 0.0397], ["O", "2c", 0, 0.5, 0.8338], ["O", "4e", 0.3598, 0.8598, 0.7185], ["O", "8f", 0.0863, 0.1647, 0.8185]], "relaxed_in": "r²SCAN", "starting_structure": "a measured one from the Crystallography Open Database", "slab": {"atoms": 72, "thickness_A": 15.7, "surface_cell": {"a": 4.98, "b": 10.48, "gamma": 90.0}}}, "values": {"mean_surface_energy_J_per_m2": 1.28, "ionisation_energy_eV": [6.08, 7.5], "electron_affinity_eV": [0.28, 1.7], "ionisation_energy_hse06_eV": [6.85, 8.31], "electron_affinity_hse06_eV": [-0.04, 1.42], "filled_surface_states_above_valence_top_eV": 0.41, "empty_surface_states_below_conduction_bottom_eV": 0.91, "mean_tensile_surface_stress_averaged_over_directions_N_per_m": -0.4, "outer_atoms_move_out_from_slab_middle_A": [{"Ca": -0.29}, {"Si": -0.2, "O": 0.0}]}, "ground_state": {"method": "r²SCAN", "program": "dft", "energy_above_hull_meV_per_atom": 0, "magnetic_order": "none"}, "notes_on_the_results": {"notes": ["The lowest of the face's empty states lies only 1.18 eV under the lower of the two vacuum levels. If it's on that side, it may reach well outside the face.", "The face's states suggest that broken Si–O bonds are left dangling, and a face that rebonds can have a far lower energy and other band edges."]}, "run_times": {"this_property": ["The learned potential PET-OMat, first guess at the structure, which DFT may not use (24 atoms): 17 s on 4 vCPUs (Intel Xeon).", "The learned potential PET-OMat, screening and relaxations of candidate slabs, 3 runs (at most 128 atoms): from 5.0 min (1 face) to 18 min (13 faces) on 16 vCPUs (AMD EPYC), summing to 31 min.", "r²SCAN relaxation in a fixed cell, 2 runs (cell with vacuum, 6 steps): 99 s (48 atoms, 8 k-points) and 1.9 min (72 atoms, 6 k-points) on 4 vCPUs (Intel Xeon 6975P-C).", "r²SCAN relaxation in a fixed cell, 4 runs (cell with vacuum): from 32 s (72 atoms, 12 k-points, 5 steps) to 88 s (120 atoms, 6 k-points, 8 steps) on 16 vCPUs, summing to 3.1 min.", "r²SCAN single point, 7 runs: from 16 s (24 atoms, 60 k-points) to 1.7 min (48 atoms, 10 k-points, cell with vacuum) on 4 vCPUs (Intel Xeon), summing to 6.1 min.", "r²SCAN single point, 6 runs (cell with vacuum): from 14 s (72 atoms, 4 k-points) to 48 s (120 atoms, 9 k-points) on 16 vCPUs, summing to 2.6 min.", "r²SCAN single point with band energies, 3 runs (cell with vacuum): from 59 s (72 atoms, 15 k-points, bands at 22 k-points) to 2.6 min (72 atoms, 10 k-points, bands at 18 k-points) on 16 vCPUs, summing to 5.1 min.", "r²SCAN single point with band energies, 2 runs (24 atoms, bands at 1 k-point): 13 s (36 k-points) and 13 s (45 k-points) on 4 vCPUs (Intel Xeon).", "HSE06 single point with band energies (24 atoms, 36 k-points, bands at 1 k-point): 18 s on 16 vCPUs (AMD EPYC).", "HSE06 single point, 3 runs (cell with vacuum): from 45 s (48 atoms, 6 k-points) to 1.7 min (72 atoms, 4 k-points) on 16 vCPUs, summing to 3.4 min.", "Together these used 13 vCPU-hours.", "These runs were for 3 cuts of its faces together."]}}